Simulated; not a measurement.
{"formula": "YbFeO3", "space_group": "Pnma", "property": "a calculation that gave no result", "of": {"calculation": "harmonic phonons", "settings": {"functional": "r2SCAN+U", "listed": true}}, "method": {"name": "harmonic phonons, for the crystal as relaxed in r²SCAN+U (U = 2.5 eV on Fe)", "program": "dft"}, "notes": ["The remaining notes are on the crystal's structure and ground state.", "A real form can lie above another if it is made at high pressure or temperature. DFT can also misrank two forms, as r²SCAN puts rutile above anatase, and hcp Co above bcc.", "r²SCAN binds trivalent Yb too weakly, by about 0.6 eV for each Yb atom beyond its usual error, and divalent YbCl₂ by 0.4, in our tests against measurement. It also puts Yb's filled 4f levels too high, which narrows the gap of a compound of divalent Yb or closes it.", "Beside the open 4f shell of trivalent Ce, Eu or Yb, the gap in r²SCAN+U usually opens at the 4f levels, and was 4 to 8 times too narrow in our tests on five oxides.", "r²SCAN+U can choose the wrong magnetic order, or give one to a crystal that really has none."], "caution": "The crystal's structure or ground state is in some doubt; see the notes after the results.", "structure": {"cell": {"a": 5.561, "b": 7.58, "c": 5.237}, "sites": [["Yb", "4c", 0.0703, 0.25, 0.4783], ["Fe", "4a", 0, 0, 0], ["O", "4c", 0.4537, 0.25, 0.6215], ["O", "8d", 0.1947, 0.5624, 0.691]], "relaxed_in": "r²SCAN+U (U = 2.5 eV on Fe)", "starting_structure": "a measured one from the Crystallography Open Database"}, "ground_state": {"method": "r²SCAN+U", "program": "dft", "energy_above_hull_meV_per_atom": 16, "magnetic_order": "antiferromagnetic", "kind_of_order_is_decided_in_this_method": false}, "notes_on_the_results": {"notes": ["It was stopped before it finished.", "The remaining notes are on the crystal's structure and ground state.", "The crystal lies 16 meV per atom above another structure of this formula, one built by analogy in space group P6_3cm.", "The magnetic order is undecided, since the lowest states are too close to rank with confidence.", "The gap depends on the order: in r²SCAN+U and on the same k-points, another state, with a net moment of 1.0 μB per formula unit, has a gap that is 0.07 eV narrower.", "In its magnetic order, a distortion shifts atoms by up to 0.03 Å, which is averaged out in the structure that is given."]}, "run_times": {"this_calculation": ["r²SCAN+U single point (20 atoms, 256 k-points, spin-polarised): 17 min on 16 vCPUs (Intel Xeon).", "r²SCAN+U single point, 4 runs (spin-polarised): from 18 min (20 atoms, 256 k-points) to 69 min (40 atoms, 128 k-points) on 32 vCPUs, summing to 2.4 h.", "r²SCAN+U single point, with its SCF unconverged, 193 runs (spin-polarised): from 8.4 min (20 atoms, 256 k-points) to 3.8 h (40 atoms, 128 k-points) on 16 vCPUs, summing to 253 h.", "PBEsol+U single point (20 atoms, 54 k-points, spin-polarised): 6.5 min on 4 vCPUs (Intel Xeon).", "Together these used 4128 vCPU-hours."]}}